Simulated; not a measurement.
{"series": "Core levels after adsorption of AlHMe2 on the close-packed faces of bare metals", "what_changes": "the metal", "about": "These values are gathered from the members' own records, and the series may have further members that aren't given here. A pair of members is compared in the methods that have both. The methods disagree on it if two put it in opposite orders, each by more than any stated margin, and it's otherwise too close to tell if one is within that margin. Signs are counted likewise. A percentage is null where the mean size is within the margin. Agreement between methods doesn't show that they're right.", "quantities": [{"quantity": "Al 2p3/2 binding energy from the Fermi level, in eV", "methods_and_checks": ["Plane-wave PAW DFT in VASP 6.6.1, as the difference of total energies with and without a core hole, corrected on a surface for the hole's periodic images. Each functional takes the same structure, which r²SCAN+rVV10 in our DFT code relaxed, mostly from a learned potential's proposal. Each element's binding energies are tied to one measured line, so the functionals' agreement on their size shows little, and it's their changes between members that test them. The runs have a frozen core, and on our test molecules r²SCAN's 2p shifts of Al, Si, P and S were on average 6 to 7% larger than all-electron PySCF's, by up to 0.6 eV, and some metals' were off by as large a share or more. A small shift whose initial- and final-state parts nearly cancel can be off by a larger one. A member with unlike atoms of an element gives the sort that its note names. Unless the quantity names an element, that atom can be of another element from one member to the next, as the one that binds comes first. Outside metals each face has its own zero, its vacuum level, so a change of binding energy between faces includes that of their potentials, and spectra wouldn't show it as it stands. Members can differ in their site and coverage, and their own records have the known errors."], "members": [{"member": "bare Cu(111)", "note": "2p3/2 of Al in AlHMe2, bonded to H and 2 C, and to 3 Cu of the surface; its sort is unchecked against measurements", "r²SCAN": 72.23, "RPBE": 72.29, "PBEsol": 72.25}, {"member": "bare Mo(110)", "note": "2p3/2 of Al in AlHMe2, bonded to H and C, and to 3 Mo of the surface; its own record has a doubt; its sort is unchecked against measurements", "r²SCAN": 72.58, "RPBE": 72.64, "PBEsol": 72.61}, {"member": "bare Ru(0001)", "note": "2p3/2 of Al in AlHMe2, bonded to H and 2 C, and to 3 Ru of the surface; its sort is unchecked against measurements", "r²SCAN": 72.4, "RPBE": 72.42, "PBEsol": 72.36}, {"member": "bare Rh(111)", "note": "2p3/2 of Al in AlHMe2, bonded to H and 2 C, and to 3 Rh of the surface; its sort is unchecked against measurements", "r²SCAN": 72.8, "RPBE": 72.83, "PBEsol": 72.74}, {"member": "bare Ir(111)", "note": "2p3/2 of Al in AlHMe2, bonded to H and 2 C; its own record has a doubt; its sort is unchecked against measurements", "r²SCAN": 73.28, "RPBE": 73.24, "PBEsol": 73.16}], "agreement": {"margin": 0.1, "all methods": {"on_each_member's_sign": {"agree": 5, "disagree": 0}, "on_each_pair's_order": {"agree": 10, "disagree": 0}}, "RPBE against r²SCAN": {"on_each_member's_sign": {"agree": 5, "disagree": 0}, "on_each_pair's_order": {"agree": 10, "disagree": 0}, "mean_difference": 0.026, "mean_absolute_difference_as_percent_of_the_mean_size": 0.1, "mean_absolute_difference_in_changes_between_members_as_percent_of_their_mean_size": 9.6}, "PBEsol against r²SCAN": {"on_each_member's_sign": {"agree": 5, "disagree": 0}, "on_each_pair's_order": {"agree": 10, "disagree": 0}, "mean_difference": -0.034, "mean_absolute_difference_as_percent_of_the_mean_size": 0.1, "mean_absolute_difference_in_changes_between_members_as_percent_of_their_mean_size": 15.2}}}, {"quantity": "shift from free AlHMe2's Al bonded to H and 2 C, in eV", "methods_and_checks": ["Plane-wave PAW DFT in VASP 6.6.1, as the difference of total energies with and without a core hole, corrected on a surface for the hole's periodic images. Each functional takes the same structure, which r²SCAN+rVV10 in our DFT code relaxed, mostly from a learned potential's proposal. Each element's binding energies are tied to one measured line, so the functionals' agreement on their size shows little, and it's their changes between members that test them. The runs have a frozen core, and on our test molecules r²SCAN's 2p shifts of Al, Si, P and S were on average 6 to 7% larger than all-electron PySCF's, by up to 0.6 eV, and some metals' were off by as large a share or more. A small shift whose initial- and final-state parts nearly cancel can be off by a larger one. A member with unlike atoms of an element gives the sort that its note names. Unless the quantity names an element, that atom can be of another element from one member to the next, as the one that binds comes first. Outside metals each face has its own zero, its vacuum level, so a change of binding energy between faces includes that of their potentials, and spectra wouldn't show it as it stands. Members can differ in their site and coverage, and their own records have the known errors."], "members": [{"member": "bare Cu(111)", "note": "2p3/2 of Al in AlHMe2, bonded to H and 2 C, and to 3 Cu of the surface; counted from free AlHMe2's Al bonded to H and 2 C; its sort is unchecked against measurements", "r²SCAN": -2.72, "RPBE": -2.85, "PBEsol": -2.61}, {"member": "bare Mo(110)", "note": "2p3/2 of Al in AlHMe2, bonded to H and C, and to 3 Mo of the surface; counted from free AlHMe2's Al bonded to H and 2 C; its own record has a doubt; its sort is unchecked against measurements", "r²SCAN": -2.59, "RPBE": -2.67, "PBEsol": -2.43}, {"member": "bare Ru(0001)", "note": "2p3/2 of Al in AlHMe2, bonded to H and 2 C, and to 3 Ru of the surface; counted from free AlHMe2's Al bonded to H and 2 C; its sort is unchecked against measurements", "r²SCAN": -2.35, "RPBE": -2.47, "PBEsol": -2.24}, {"member": "bare Rh(111)", "note": "2p3/2 of Al in AlHMe2, bonded to H and 2 C, and to 3 Rh of the surface; counted from free AlHMe2's Al bonded to H and 2 C; its sort is unchecked against measurements", "r²SCAN": -1.86, "RPBE": -1.95, "PBEsol": -1.75}, {"member": "bare Ir(111)", "note": "2p3/2 of Al in AlHMe2, bonded to H and 2 C; counted from free AlHMe2's Al bonded to H and 2 C; its own record has a doubt; its sort is unchecked against measurements", "r²SCAN": -0.96, "RPBE": -1.16, "PBEsol": -0.97}], "agreement": {"margin": 0.1, "all methods": {"on_each_member's_sign": {"agree": 5, "disagree": 0}, "on_each_pair's_order": {"agree": 10, "disagree": 0}}, "RPBE against r²SCAN": {"on_each_member's_sign": {"agree": 5, "disagree": 0}, "on_each_pair's_order": {"agree": 10, "disagree": 0}, "mean_difference": -0.124, "mean_absolute_difference_as_percent_of_the_mean_size": 5.9, "mean_absolute_difference_in_changes_between_members_as_percent_of_their_mean_size": 6.6}, "PBEsol against r²SCAN": {"on_each_member's_sign": {"agree": 5, "disagree": 0}, "on_each_pair's_order": {"agree": 10, "disagree": 0}, "mean_difference": 0.096, "mean_absolute_difference_as_percent_of_the_mean_size": 4.8, "mean_absolute_difference_in_changes_between_members_as_percent_of_their_mean_size": 8.0}}}, {"quantity": "C 1s binding energy from the Fermi level, in eV", "methods_and_checks": ["Plane-wave PAW DFT in VASP 6.6.1, as the difference of total energies with and without a core hole, corrected on a surface for the hole's periodic images. Each functional takes the same structure, which r²SCAN+rVV10 in our DFT code relaxed, mostly from a learned potential's proposal. Each element's binding energies are tied to one measured line, so the functionals' agreement on their size shows little, and it's their changes between members that test them. The runs have a frozen core, and on our test molecules r²SCAN's 2p shifts of Al, Si, P and S were on average 6 to 7% larger than all-electron PySCF's, by up to 0.6 eV, and some metals' were off by as large a share or more. A small shift whose initial- and final-state parts nearly cancel can be off by a larger one. A member with unlike atoms of an element gives the sort that its note names. Unless the quantity names an element, that atom can be of another element from one member to the next, as the one that binds comes first. Outside metals each face has its own zero, its vacuum level, so a change of binding energy between faces includes that of their potentials, and spectra wouldn't show it as it stands. Members can differ in their site and coverage, and their own records have the known errors."], "members": [{"member": "bare Cu(111)", "note": "1s of C in AlHMe2, bonded to 3 H and Al; its sort is unchecked against measurements", "r²SCAN": 282.86, "RPBE": 282.96, "PBEsol": 282.93}, {"member": "bare Mo(110)", "note": "1s of C in AlHMe2, bonded to 3 H, and to 2 Mo of the surface; its own record has a doubt; its sort is unchecked against measurements", "r²SCAN": 284.06, "RPBE": 284.12, "PBEsol": 284.17}, {"member": "bare Ru(0001)", "note": "1s of C in AlHMe2, bonded to 3 H and Al, and to Ru of the surface; its sort is unchecked against measurements", "r²SCAN": 283.35, "RPBE": 283.39, "PBEsol": 283.4}, {"member": "bare Rh(111)", "note": "1s of C in AlHMe2, bonded to 3 H and Al, and to Rh of the surface; its sort is unchecked against measurements", "r²SCAN": 283.63, "RPBE": 283.68, "PBEsol": 283.69}, {"member": "bare Ir(111)", "note": "1s of C in AlHMe2, bonded to 3 H and Al; the mean of 1 at 283.23 and 1 at 283.01 in r²SCAN; its own record has a doubt; its sort is unchecked against measurements", "r²SCAN": 283.12, "RPBE": 283.21, "PBEsol": 283.15}], "agreement": {"margin": 0.1, "all methods": {"on_each_member's_sign": {"agree": 5, "disagree": 0}, "on_each_pair's_order": {"agree": 10, "disagree": 0}}, "RPBE against r²SCAN": {"on_each_member's_sign": {"agree": 5, "disagree": 0}, "on_each_pair's_order": {"agree": 10, "disagree": 0}, "mean_difference": 0.068, "mean_absolute_difference_as_percent_of_the_mean_size": 0.0, "mean_absolute_difference_in_changes_between_members_as_percent_of_their_mean_size": 5.5}, "PBEsol against r²SCAN": {"on_each_member's_sign": {"agree": 5, "disagree": 0}, "on_each_pair's_order": {"agree": 10, "disagree": 0}, "mean_difference": 0.064, "mean_absolute_difference_as_percent_of_the_mean_size": 0.0, "mean_absolute_difference_in_changes_between_members_as_percent_of_their_mean_size": 6.2}}}, {"quantity": "shift from free AlHMe2's C bonded to 3 H and Al, in eV", "methods_and_checks": ["Plane-wave PAW DFT in VASP 6.6.1, as the difference of total energies with and without a core hole, corrected on a surface for the hole's periodic images. Each functional takes the same structure, which r²SCAN+rVV10 in our DFT code relaxed, mostly from a learned potential's proposal. Each element's binding energies are tied to one measured line, so the functionals' agreement on their size shows little, and it's their changes between members that test them. The runs have a frozen core, and on our test molecules r²SCAN's 2p shifts of Al, Si, P and S were on average 6 to 7% larger than all-electron PySCF's, by up to 0.6 eV, and some metals' were off by as large a share or more. A small shift whose initial- and final-state parts nearly cancel can be off by a larger one. A member with unlike atoms of an element gives the sort that its note names. Unless the quantity names an element, that atom can be of another element from one member to the next, as the one that binds comes first. Outside metals each face has its own zero, its vacuum level, so a change of binding energy between faces includes that of their potentials, and spectra wouldn't show it as it stands. Members can differ in their site and coverage, and their own records have the known errors."], "members": [{"member": "bare Cu(111)", "note": "1s of C in AlHMe2, bonded to 3 H and Al; counted from free AlHMe2's C bonded to 3 H and Al; its sort is unchecked against measurements", "r²SCAN": -1.95, "RPBE": -2.08, "PBEsol": -1.9}, {"member": "bare Mo(110)", "note": "1s of C in AlHMe2, bonded to 3 H, and to 2 Mo of the surface; counted from free AlHMe2's C bonded to 3 H and Al; its own record has a doubt; its sort is unchecked against measurements", "r²SCAN": -0.96, "RPBE": -1.09, "PBEsol": -0.84}, {"member": "bare Ru(0001)", "note": "1s of C in AlHMe2, bonded to 3 H and Al, and to Ru of the surface; counted from free AlHMe2's C bonded to 3 H and Al; its sort is unchecked against measurements", "r²SCAN": -1.25, "RPBE": -1.39, "PBEsol": -1.17}, {"member": "bare Rh(111)", "note": "1s of C in AlHMe2, bonded to 3 H and Al, and to Rh of the surface; counted from free AlHMe2's C bonded to 3 H and Al; its sort is unchecked against measurements", "r²SCAN": -0.89, "RPBE": -1.0, "PBEsol": -0.77}, {"member": "bare Ir(111)", "note": "1s of C in AlHMe2, bonded to 3 H and Al; the mean of 1 at -0.86 and 1 at -1.09 in r²SCAN; counted from free AlHMe2's C bonded to 3 H and Al; its own record has a doubt; its sort is unchecked against measurements", "r²SCAN": -0.97, "RPBE": -1.08, "PBEsol": -0.95}], "agreement": {"margin": 0.1, "all methods": {"on_each_member's_sign": {"agree": 5, "disagree": 0}, "on_each_pair's_order": {"agree": 7, "disagree": 0, "too_close_to_tell": 3}}, "RPBE against r²SCAN": {"on_each_member's_sign": {"agree": 5, "disagree": 0}, "on_each_pair's_order": {"agree": 7, "disagree": 0, "too_close_to_tell": 3}, "mean_difference": -0.124, "mean_absolute_difference_as_percent_of_the_mean_size": 10.3, "mean_absolute_difference_in_changes_between_members_as_percent_of_their_mean_size": 3.3}, "PBEsol against r²SCAN": {"on_each_member's_sign": {"agree": 5, "disagree": 0}, "on_each_pair's_order": {"agree": 7, "disagree": 0, "too_close_to_tell": 3}, "mean_difference": 0.078, "mean_absolute_difference_as_percent_of_the_mean_size": 6.5, "mean_absolute_difference_in_changes_between_members_as_percent_of_their_mean_size": 11.2}}}, {"quantity": "shift from the substrate's own line, of a surface atom that the species has changed, in eV", "methods_and_checks": ["Plane-wave PAW DFT in VASP 6.6.1, as the difference of total energies with and without a core hole, corrected on a surface for the hole's periodic images. Each functional takes the same structure, which r²SCAN+rVV10 in our DFT code relaxed, mostly from a learned potential's proposal. Each element's binding energies are tied to one measured line, so the functionals' agreement on their size shows little, and it's their changes between members that test them. The runs have a frozen core, and on our test molecules r²SCAN's 2p shifts of Al, Si, P and S were on average 6 to 7% larger than all-electron PySCF's, by up to 0.6 eV, and some metals' were off by as large a share or more. A small shift whose initial- and final-state parts nearly cancel can be off by a larger one. A member with unlike atoms of an element gives the sort that its note names. Unless the quantity names an element, that atom can be of another element from one member to the next, as the one that binds comes first. Outside metals each face has its own zero, its vacuum level, so a change of binding energy between faces includes that of their potentials, and spectra wouldn't show it as it stands. Members can differ in their site and coverage, and their own records have the known errors."], "members": [{"member": "bare Cu(111)", "note": "2p3/2 of surface Cu bonded to H and 9 Cu, and to Al of the species; its sort is unchecked against measurements", "r²SCAN": 0.36, "RPBE": 0.35, "PBEsol": 0.37}, {"member": "bare Mo(110)", "note": "3d5/2 of surface Mo bonded to 10 Mo, and to C and Al of the species; its own record has a doubt; its sort is unchecked against measurements", "r²SCAN": -0.25, "RPBE": -0.25, "PBEsol": -0.25}, {"member": "bare Ru(0001)", "note": "3d5/2 of surface Ru bonded to H and 9 Ru, and to Al of the species; its sort is unchecked against measurements", "r²SCAN": -0.25, "RPBE": -0.25, "PBEsol": -0.26}, {"member": "bare Rh(111)", "note": "3d5/2 of surface Rh bonded to 9 Rh, and to C and Al of the species; its sort is unchecked against measurements", "r²SCAN": -0.01, "RPBE": -0.06, "PBEsol": -0.09}, {"member": "bare Ir(111)", "note": "4f7/2 of surface Ir bonded to H and 9 Ir; its own record has a doubt; its sort is unchecked against measurements", "r²SCAN": -0.3, "RPBE": -0.3, "PBEsol": -0.28}], "agreement": {"margin": 0.1, "all methods": {"on_each_member's_sign": {"agree": 4, "disagree": 0, "too_close_to_tell": 1}, "on_each_pair's_order": {"agree": 7, "disagree": 0, "too_close_to_tell": 3}}, "RPBE against r²SCAN": {"on_each_member's_sign": {"agree": 4, "disagree": 0, "too_close_to_tell": 1}, "on_each_pair's_order": {"agree": 7, "disagree": 0, "too_close_to_tell": 3}, "mean_difference": -0.012, "mean_absolute_difference_as_percent_of_the_mean_size": 5.1, "mean_absolute_difference_in_changes_between_members_as_percent_of_their_mean_size": 7.1}, "PBEsol against r²SCAN": {"on_each_member's_sign": {"agree": 4, "disagree": 0, "too_close_to_tell": 1}, "on_each_pair's_order": {"agree": 7, "disagree": 0, "too_close_to_tell": 3}, "mean_difference": -0.012, "mean_absolute_difference_as_percent_of_the_mean_size": 10.3, "mean_absolute_difference_in_changes_between_members_as_percent_of_their_mean_size": 14.1}}}]}